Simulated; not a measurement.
{"formula": "C30H18O6", "space_group": "P-1", "property": "band gap under pressure", "method": {"name": "r²SCAN+rVV10, from cells of slightly less and more volume with the shape and atoms relaxed, at 0 K", "program": "dft", "known_error": "In our tests of r²SCAN on nine mostly stiff crystals without moments, the gap's dE/d ln V was on average 1.0 eV from the measured one and its dE/dP 7 meV per GPa, though a soft crystal's error per GPa can be many times that."}, "notes": ["Its molecules, chains or layers are only weakly bound to one another, so the modulus, and any slope per GPa, is rough.", "The remaining notes are on the crystal's structure and ground state.", "In a crystal of molecules, the gap in r²SCAN+rVV10 was typically 35 to 45% narrower than by G₀W₀ in our tests."], "values": {"gap_slope_with_pressure_meV_per_GPa": -94.4, "gap_slope_with_log_volume_eV": 1.08, "least_direct_gap_slope_with_log_volume_eV": 1.12, "hydrostatic_bulk_modulus_GPa": 11.4}, "structure": {"cell": {"a": 5.646, "b": 9.454, "c": 10.994, "alpha": 107.21, "beta": 99.81, "gamma": 105.31}, "sites": [["C", "2i", 0.0328, 0.3681, 0.4124], ["C", "2i", 0.0647, 0.9839, 0.8533], ["C", "2i", 0.0664, 0.2307, 0.3236], ["C", "2i", 0.1037, 0.5465, 0.638], ["C", "2i", 0.1363, 0.4159, 0.5496], ["C", "2i", 0.1516, 0.6583, 0.9824], ["C", "2i", 0.1794, 0.178, 0.6129], ["C", "2i", 0.1873, 0.0443, 0.1975], ["C", "2i", 0.1942, 0.5858, 0.7803], ["C", "2i", 0.2652, 0.3196, 0.5992], ["C", "2i", 0.2719, 0.1823, 0.3128], ["C", "2i", 0.3916, 0.6516, 0.9938], ["C", "2i", 0.3992, 0.1381, 0.6526], ["C", "2i", 0.3964, 0.7413, 0.3384], ["C", "2i", 0.4192, 0.604, 0.8628], ["H", "2i", -0.017, 0.1076, 0.5932], ["H", "2i", 0.0418, 0.6836, 0.0522], ["H", "2i", 0.2094, 0.0733, 0.938], ["H", "2i", 0.1932, 0.7156, 0.3095], ["H", "2i", 0.3, 0.9767, 0.156], ["H", "2i", 0.4029, 0.0332, 0.6718], ["H", "2i", 0.4625, 0.2413, 0.3776], ["H", "2i", 0.4136, 0.4105, 0.1666], ["H", "2i", 0.4703, 0.3241, 0.9154], ["O", "2i", 0.0281, 0.6181, 0.8536], ["O", "2i", 0.142, 0.8721, 0.7778], ["O", "2i", 0.4744, 0.6293, 0.3707]], "relaxed_in": "r²SCAN+rVV10", "starting_structure": "a measured one from the Crystallography Open Database"}, "ground_state": {"method": "r²SCAN+rVV10", "program": "dft", "energy_above_hull_meV_per_atom": 328, "band_gap_eV": 2.3, "magnetic_order": "none"}, "notes_on_the_results": {"notes": ["With 2% less and more volume (steps of 0.02 in ln V), and the shape and atoms relaxed, the pressure changes by +0.25 and −0.21 GPa, which is a bulk modulus of 11.4 GPa. Each 1% of volume changes a by 0.38%, b by 0.27% and c by 0.44%, and the angles too.", "The r²SCAN+rVV10 gap changes by −22 meV when squeezed and by +21 meV when stretched, so dE/d ln V is 1.08 eV and dE/dP is −94.4 meV per GPa.", "The least direct gap changes by −23 meV when squeezed and by +22 meV when stretched, so its dE/d ln V is 1.12 eV and its dE/dP is −97.9 meV per GPa.", "The remaining notes are on the crystal's structure and ground state.", "Its volume ends 6% smaller than in the measured structure from which it began. The calculation leaves out thermal and zero-point expansion."]}, "run_times": {"this_property": ["r²SCAN+rVV10 relaxation in a fixed cell, 11 runs (54 atoms, 84 k-points): from 22 s (5 steps) to 2.4 min (10 steps) on 16 vCPUs, summing to 18 min.", "r²SCAN+rVV10 single point with band energies, 3 runs (54 atoms, 24 k-points, bands at 82 k-points): 10 to 11 s each on 16 vCPUs (AMD EPYC), summing to 31 s.", "Together these used 5.0 vCPU-hours."]}}